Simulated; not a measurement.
{"material": "amorphous Si₃N₄", "defect": "W in place of Si", "method": "These results are calculated by density functional theory, in the hybrid HSE06 unless a key names another functional. The film is modelled by 6 periodic cells, with no surface, which were chosen from 32 for a low energy, a wide gap and few dangling bonds. First learned NEP potentials quenched them from the melt at about 20 K/ps and a chosen density, with springs against gas molecules, and the learned PET-MAD-S 1.6 annealed those. r²SCAN then aged each by keeping whichever of over 100 local disturbances lowered it, and r²SCAN+rVV10 relaxed it to zero stress. Plain r²SCAN then relaxed its atoms once more. Each site is a random Si atom of a cell. The film only relaxes about the defect, and isn't melted or annealed with it, so an impurity that was there during growth may be bonded otherwise. Our plane-wave PAW DFT code relaxed each charge at fixed volume and spin, first in r²SCAN (500 eV) from distorted starts and from the neighbouring charges' structures, and then in HSE06 (450 eV) from the best of those, at Γ. Spin–orbit coupling and zero-point motion are left out. Charged cells have Kumagai and Oba's correction, and vertical levels that of Gake et al., both in our own code, with the film's dielectric constants from perturbation theory in r²SCAN, at Γ in one to three of its cells.", "known_error": "In our tests, mostly on vacancies, H and main-group guests in oxides and nitrides, a site's thermodynamic level in HSE06 moved by 0.05 eV in VASP at the same structures (root mean square), by 0.2 in a cell four times as large, and by 0.2 with 60% more starts, which moved a mean of six sites by 0.1. Most hardly moved, and a few by 1 eV or more. Those starts moved HSE06's vertical levels by 0.4 eV, and formation energies in both HSE06 and r²SCAN by 0.2, apart from two sites in Si₃N₄. Where we compared them, HSE06's gaps of such cells lay from about 1.5 eV under measured ones (SiO₂ and AlN) to about 1 over (Nb₂O₅), so whether a level near an edge is in a real film's gap isn't settled.", "check_against_measurements": "We found no measured level of an identified defect in an amorphous nitride. In HSE06, eleven vertical levels in amorphous oxides were 0.9 eV from measured absorption, photoemission and detrapping energies (root mean square), which misses our bar of 0.6, though an absorption also has the attraction that these leave out. The error in a change was 1.2 eV, against 2.1 for predicting none. HSE06's thermodynamic levels in two silicate glasses failed against redox potentials in melts: under 80% of pairs were in order, and changes were worse than predicting none. A melt compensates each charge and these cells don't, and the errors follow the defect's charge, by about 1 eV for each unit.", "definitions": "A level is the Fermi level at which two relaxed charges are equal in energy, whatever barrier lies between them. A vertical level keeps the atoms of its first charge, and has no attraction between electron and hole. Each method's edges are its own highest filled and lowest empty levels of the same cell with nothing added. They can be tail states, and they and the film's own traps can lie on the miscoordinated atoms that a fast quench leaves. U is the level at which a charge gains an electron less that at which it loses one. It is given only at sites where every carrier is on or beside the defect, and the spin on the W changes in both steps with no bond between anions made or broken, so its mean needn't be the difference of the mean levels. A carrier counts as spread if under about half of it lies in a sphere of 15 atoms' volume. So small a cell can't hold a shallow, hydrogen-like state. A state with no unpaired electron is spin-restricted. Each method has its own state of each charge, which is the lowest that it found, except that one with a spread carrier has to be 0.7 eV lower to count, and one with a carrier trapped elsewhere 0.5 eV. Charges that weren't tried can be lower, as the film itself can trap further carriers. A bond is any contact within 0.45 Å of the covalent radii's sum that no third atom bridges at over 80°. Formation energies have the Fermi level at the method's own valence edge, and exchange atoms with bcc W and Si. They leave out what the glass itself gained, where undoing the defect shows a gain. If the W held all the change, its formal valence would be the charge plus 4.", "charges_tried": ["+2", "+1", "0", "−1"], "sites": 6, "levels": [{"charges": "+2/+1", "above_valence_edge_in_hse06_ev": {"mean": 0.89, "standard_deviation": 0.5, "sites": 6}, "below_conduction_edge_in_hse06_ev": {"mean": 3.32, "standard_deviation": 0.54, "sites": 6}, "above_valence_edge_by_site_in_hse06_ev": [1.45, 0.28, 0.61, 1.52, 0.9, 0.61], "above_valence_edge_in_r2scan_ev": {"mean": 0.4, "standard_deviation": 0.47, "sites": 6}}, {"charges": "+1/0", "above_valence_edge_in_hse06_ev": {"mean": 1.96, "standard_deviation": 0.38, "sites": 6}, "below_conduction_edge_in_hse06_ev": {"mean": 2.25, "standard_deviation": 0.26, "sites": 6}, "above_valence_edge_by_site_in_hse06_ev": [2.27, 2.14, 1.92, 2.29, 1.86, 1.28], "above_valence_edge_where_all_carriers_are_on_or_beside_the_defect_in_hse06_ev": {"mean": 1.89, "standard_deviation": 0.38, "sites": 5}, "above_valence_edge_in_r2scan_ev": {"mean": 1.37, "standard_deviation": 0.38, "sites": 6}, "notes_on_hse06": ["At 1 of the 6 sites a carrier lies mainly on the film's atoms beyond the defect's first neighbours at charge 0, in a trap that the film has anyway or that the defect made."]}, {"charges": "0/−1", "above_valence_edge_in_hse06_ev": {"mean": 2.66, "standard_deviation": 0.35, "sites": 6}, "below_conduction_edge_in_hse06_ev": {"mean": 1.55, "standard_deviation": 0.31, "sites": 6}, "above_valence_edge_by_site_in_hse06_ev": [3.14, 2.7, 2.38, 2.27, 3.0, 2.47], "above_valence_edge_where_all_carriers_are_on_or_beside_the_defect_in_hse06_ev": {"mean": 2.74, "standard_deviation": 0.33, "sites": 5}, "above_valence_edge_in_r2scan_ev": {"mean": 1.99, "standard_deviation": 0.33, "sites": 6}, "notes_on_hse06": ["At 1 of the 6 sites a carrier lies mainly on the film's atoms beyond the defect's first neighbours at charge 0 and −1, in a trap that the film has anyway or that the defect made."]}, {"charges": "+1/−1", "above_valence_edge_in_hse06_ev": {"mean": 2.31, "standard_deviation": 0.28, "sites": 6}, "below_conduction_edge_in_hse06_ev": {"mean": 1.9, "standard_deviation": 0.17, "sites": 6}, "above_valence_edge_by_site_in_hse06_ev": [2.7, 2.42, 2.15, 2.28, 2.43, 1.87], "above_valence_edge_where_all_carriers_are_on_or_beside_the_defect_in_hse06_ev": {"mean": 2.32, "standard_deviation": 0.31, "sites": 5}, "above_valence_edge_in_r2scan_ev": {"mean": 1.68, "standard_deviation": 0.28, "sites": 6}, "notes_on_hse06": ["At 1 of the 6 sites a carrier lies mainly on the film's atoms beyond the defect's first neighbours at charge −1, in a trap that the film has anyway or that the defect made."]}], "vertical_levels": [{"from_charge": "+2", "to_charge": "+1", "above_valence_edge_in_hse06_ev": {"mean": 1.63, "standard_deviation": 0.52, "sites": 6}, "below_conduction_edge_in_hse06_ev": {"mean": 2.58, "standard_deviation": 0.56, "sites": 6}, "above_valence_edge_by_site_in_hse06_ev": [2.28, 0.94, 1.33, 2.17, 1.65, 1.42]}, {"from_charge": "+1", "to_charge": "+2", "above_valence_edge_in_hse06_ev": {"mean": 0.11, "standard_deviation": 0.47, "sites": 6}, "below_conduction_edge_in_hse06_ev": {"mean": 4.1, "standard_deviation": 0.5, "sites": 6}, "above_valence_edge_by_site_in_hse06_ev": [0.46, -0.36, -0.1, 0.82, 0.17, -0.33], "notes_on_hse06": ["At 3 of the 6 sites it lies within the valence band."]}, {"from_charge": "+1", "to_charge": "0", "above_valence_edge_in_hse06_ev": {"mean": 2.9, "standard_deviation": 0.44, "sites": 6}, "below_conduction_edge_in_hse06_ev": {"mean": 1.31, "standard_deviation": 0.39, "sites": 6}, "above_valence_edge_by_site_in_hse06_ev": [3.25, 2.84, 2.72, 3.57, 2.67, 2.35]}, {"from_charge": "0", "to_charge": "+1", "above_valence_edge_in_hse06_ev": {"mean": 0.92, "standard_deviation": 0.57, "sites": 5}, "below_conduction_edge_in_hse06_ev": {"mean": 3.31, "standard_deviation": 0.38, "sites": 5}, "above_valence_edge_by_site_in_hse06_ev": [1.29, 1.28, 1.04, null, 1.05, -0.07], "notes_on_hse06": ["At 1 of the 6 sites there is no value, as a carrier lay away from the defect, the orbital nearest the gap wasn't the defect's, the changed state wasn't found on it, or a calculation failed. The mean leaves such sites out.", "At 1 of the 6 sites it lies within the valence band."]}, {"from_charge": "0", "to_charge": "−1", "above_valence_edge_in_hse06_ev": {"mean": 3.89, "standard_deviation": 0.44, "sites": 5}, "below_conduction_edge_in_hse06_ev": {"mean": 0.33, "standard_deviation": 0.37, "sites": 5}, "above_valence_edge_by_site_in_hse06_ev": [4.24, 3.8, 4.0, null, 4.24, 3.17], "notes_on_hse06": ["At 1 of the 6 sites there is no value, as a carrier lay away from the defect, the orbital nearest the gap wasn't the defect's, the changed state wasn't found on it, or a calculation failed. The mean leaves such sites out.", "At 1 of the 6 sites it lies within the conduction band."]}, {"from_charge": "−1", "to_charge": "0", "above_valence_edge_in_hse06_ev": {"mean": 1.51, "standard_deviation": 0.33, "sites": 5}, "below_conduction_edge_in_hse06_ev": {"mean": 2.71, "standard_deviation": 0.45, "sites": 5}, "above_valence_edge_by_site_in_hse06_ev": [1.51, 1.55, 0.97, null, 1.8, 1.74], "notes_on_hse06": ["At 1 of the 6 sites there is no value, as a carrier lay away from the defect, the orbital nearest the gap wasn't the defect's, the changed state wasn't found on it, or a calculation failed. The mean leaves such sites out."]}], "u_by_charge_in_hse06_ev": {"+1": {"mean": 1.12, "standard_deviation": 0.47, "sites": 5}, "0": {"mean": 0.85, "standard_deviation": 0.33, "sites": 5}}, "states_in_hse06": [{"charge": "+2", "sites_where_it_is_the_lowest_of_the_charges_tried_somewhere_in_the_gap": 6, "sites_by_unpaired_electrons": {"0": 6}, "bonds_of_the_added_W": {"N": {"mean_number": 4.2, "mean_length_angstrom": 1.88}}, "formation_energy_in_r2scan_ev": {"mean": 2.43, "standard_deviation": 0.84, "sites": 6}}, {"charge": "+1", "sites_by_where_its_carriers_lie": {"on or beside the defect": 6}, "sites_where_it_is_the_lowest_of_the_charges_tried_somewhere_in_the_gap": 6, "sites_by_unpaired_electrons": {"1": 6}, "sites_by_element_with_most_spin": {"W": 6}, "spin_on_the_added_W_where_the_state_has_unpaired_electrons": {"mean": 0.7, "standard_deviation": 0.05, "sites": 6}, "bonds_of_the_added_W": {"N": {"mean_number": 4.2, "mean_length_angstrom": 1.92}}, "formation_energy_in_r2scan_ev": {"mean": 2.82, "standard_deviation": 0.66, "sites": 6}}, {"charge": "0", "sites_by_where_its_carriers_lie": {"on or beside the defect": 5, "some trapped elsewhere in the film": 1}, "sites_where_it_is_the_lowest_of_the_charges_tried_somewhere_in_the_gap": 5, "sites_by_unpaired_electrons": {"2": 4, "0": 2}, "sites_by_element_with_most_spin": {"W": 4}, "the_guests_spin_and_bonds_are_of": "the 5 of these sites with no carrier elsewhere", "spin_on_the_added_W_where_the_state_has_unpaired_electrons": {"mean": 1.44, "standard_deviation": 0.02, "sites": 3}, "bonds_of_the_added_W": {"N": {"mean_number": 4.4, "mean_length_angstrom": 2.0}, "Si": {"mean_number": 0.2, "mean_length_angstrom": 2.5}}, "formation_energy_in_r2scan_ev": {"mean": 4.2, "standard_deviation": 0.48, "sites": 6}}, {"charge": "−1", "sites_by_where_its_carriers_lie": {"on or beside the defect": 5, "some trapped elsewhere in the film": 1}, "sites_where_it_is_the_lowest_of_the_charges_tried_somewhere_in_the_gap": 6, "sites_by_unpaired_electrons": {"1": 6}, "sites_by_element_with_most_spin": {"W": 6}, "the_guests_spin_and_bonds_are_of": "the 5 of these sites with no carrier elsewhere", "spin_on_the_added_W_where_the_state_has_unpaired_electrons": {"mean": 0.7, "standard_deviation": 0.07, "sites": 5}, "bonds_of_the_added_W": {"N": {"mean_number": 4.0, "mean_length_angstrom": 1.98}, "Si": {"mean_number": 0.8, "mean_length_angstrom": 2.54}}, "formation_energy_in_r2scan_ev": {"mean": 6.19, "standard_deviation": 0.56, "sites": 6}}], "film": {"cells": 6, "atoms_in_a_cell": {"N": 64, "Si": 48}, "atoms_of_all_its_cells_by_number_of_bonds_in_r2scan": {"N": {"2": 9, "3": 355, "4": 20}, "Si": {"4": 277, "5": 11}}, "density_in_r2scan_rvv10_g_per_cm3": 3.07, "static_dielectric_constant_in_r2scan": 8.51, "electronic_dielectric_constant_in_r2scan": 4.21, "gap_in_hse06_ev": 4.21, "gap_in_r2scan_ev": 3.29, "cells_found_to_trap_one_hole_stably_with_nothing_added_in_hse06": "6 of 6", "level_of_that_hole_above_valence_edge_in_hse06_ev": {"mean": 0.37, "standard_deviation": 0.08, "sites": 6}, "cells_found_to_trap_one_electron_stably_with_nothing_added_in_hse06": "6 of 6", "level_of_that_electron_above_valence_edge_in_hse06_ev": {"mean": 3.05, "standard_deviation": 0.23, "sites": 6}}, "run_times": ["a batch of r²SCAN relaxations in our DFT code, 96 runs (112 atoms): 10 to 678 s each on 16 vCPUs (AMD EPYC).", "a batch of HSE06 relaxations in our DFT code, 37 runs (112 atoms): 22 to 328 s each on 16 vCPUs (AMD EPYC).", "a batch of HSE06 single points in our DFT code, 6 runs (112 atoms): 97 to 293 s each on 16 vCPUs (AMD EPYC)."]}